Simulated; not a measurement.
{"formula": "Gd2IrAl4Ge2", "space_group": "I4/mmm", "property": "Bader charges", "method": {"name": "r²SCAN, with Bader's analysis of the density", "program": "our DFT code", "known_error": "In our tests on over 100 crystals, our DFT code's and VASP's mean charges of an element differed by 0.01 e in the median, and by about 0.3 e at most, in perchlorates, where our DFT code's match a calculation with all the electrons."}, "notes": ["A Bader charge is not an oxidation state: in a salt it's usually smaller, and in an alloy it also counts how the atoms share the space.", "Our own script averages the atoms' charges, and gives any maximum of the density on a bond between two like atoms of a non-metal or metalloid to those atoms.", "Electrons between the atoms, as in an electride, count as an atom's unless the density has a maximum there.", "The values leave out spin–orbit coupling.", "The remaining notes are on the crystal's structure and ground state.", "r²SCAN can choose the wrong magnetic order in a metal."], "structure": {"cell": {"a": 4.219, "c": 19.659}, "sites": [["Gd", "4e", 0, 0, 0.1842], ["Ir", "2a", 0, 0, 0], ["Al", "8g", 0, 0.5, 0.0679], ["Ge", "4e", 0, 0, 0.3377]], "relaxed_in": "r²SCAN", "starting_structure": "a calculated one, made by putting other elements into a structure from the Materials Project or the Crystallography Open Database and relaxing it with the learned potential PET-OMat"}, "values": {"mean_charges_e": {"Gd": 1.38, "Ir": -5.34, "Al": 1.67, "Ge": -2.06}, "mean_basin_volumes_Å3": {"Gd": 19.1, "Ir": 41.3, "Al": 8.3, "Ge": 31.1}}, "ground_state": {"method": "r²SCAN", "program": "our DFT code", "energy_above_hull_meV_per_atom": 0, "magnetic_order": "antiferromagnetic"}, "run_times": {"this_property": ["Our DFT code, r²SCAN single point with Bader charges (18 atoms, 280 k-points, spin-polarised): 73 s on 16 vCPUs (Intel Xeon)."]}}